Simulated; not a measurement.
{"formula": "CaGa4", "space_group": "I4/mmm", "property": "Bader charges", "method": {"name": "r²SCAN, with Bader's analysis of the density", "program": "our DFT code", "known_error": "In our tests on over 100 crystals, our DFT code's and VASP's mean charges of an element differed by 0.01 e in the median, and by about 0.3 e at most, in perchlorates, where our DFT code's match a calculation with all the electrons."}, "notes": ["Sites are numbered by element in the order of the structure's list, and are given only where an element's atoms differ by 0.05 e or more.", "A Bader charge is not an oxidation state: in a salt it's usually smaller, and in an alloy it also counts how the atoms share the space.", "Our own script averages the atoms' charges, and gives any maximum of the density on a bond between two like atoms of a non-metal or metalloid to those atoms.", "Electrons between the atoms, as in an electride, count as an atom's unless the density has a maximum there."], "structure": {"cell": {"a": 4.32, "c": 10.628}, "sites": [["Ca", "2a", 0, 0, 0], ["Ga", "4d", 0, 0.5, 0.25], ["Ga", "4e", 0, 0, 0.385]], "relaxed_in": "r²SCAN", "starting_structure": "a calculated one from the Materials Project"}, "values": {"mean_charges_e": {"Ca": 1.41, "Ga": -0.35}, "charges_of_unlike_sites_e": {"Ga1": -0.23, "Ga2": -0.48}, "mean_basin_volumes_Å3": {"Ca": 14.9, "Ga": 21.1}}, "ground_state": {"method": "r²SCAN", "program": "our DFT code", "energy_above_hull_meV_per_atom": 0, "magnetic_order": "none"}, "run_times": {"this_property": ["Our DFT code, r²SCAN single point with Bader charges (5 atoms, 864 k-points): 12 s on 4 vCPUs (AMD EPYC)."]}}